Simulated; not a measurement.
{"formula": "FrSnSb", "space_group": "P6_3mc", "property": "electric field gradients and quadrupole couplings", "method": {"name": "r²SCAN+rVV10", "program": "dft", "known_error": "In our tests on 74 crystals, 83 quadrupole couplings of various elements lay typically 10% from the measured ones, and within 25% four times in five, though small ones can be far off."}, "notes": ["The gradients are for atoms at rest. Vzz is the tensor's principal value of largest size. A coupling is the size of eQVzz/h, for the isotope's tabulated quadrupole moment Q (Stone, IAEA, INDC(NDS)-0833, 2021).", "Spin–orbit coupling is left out, which can move the gradients at and beside Sn and Sb. In our tests it moved some heavy elements' by next to nothing, and Bi's in Bi₂Se₃ by over half.", "We haven't compared a gradient at Fr with measurement, so the known error doesn't cover it.", "The remaining notes are on the crystal's structure and ground state.", "Nearly all the compounds of Fr from which the hull is built are copies of like elements' compounds, so a missing competing phase is likelier than usual.", "The ground state's two gaps alone don't show whether spin–orbit coupling has inverted the bands.", "With spin–orbit coupling a gap in r²SCAN+rVV10 is usually too narrow, unless the bands are inverted, so it needn't be nearer the real one than the gap without."], "caution": "The crystal's structure or ground state is in some doubt; see the notes after the results.", "structure": {"cell": {"a": 4.473, "c": 14.483}, "sites": [["Fr", "2b", "1/3", "2/3", 0], ["Sn", "2a", 0, 0, 0.2091], ["Sb", "2b", "1/3", "2/3", 0.3042]], "relaxed_in": "r²SCAN+rVV10", "starting_structure": "a guess, made by putting other elements into another crystal's structure, with its cell estimated from like compounds, by learned potentials and a fit to DFT's volumes"}, "values": {"sites": {"Fr": {"Vzz_1e21_V_per_m2": -22.6, "asymmetry": 0.0}, "Sn": {"Vzz_1e21_V_per_m2": -12.6, "asymmetry": 0.0}, "Sb": {"Vzz_1e21_V_per_m2": -14.4, "asymmetry": 0.0, "Vzz_axis": "along c", "isotope": "121Sb", "quadrupole_coupling_size_MHz": 189, "highest_NQR_line_MHz": 56.7}}}, "ground_state": {"method": "r²SCAN+rVV10", "program": "dft", "energy_above_hull_meV_per_atom": 0, "magnetic_order": "none"}, "notes_on_the_results": {"notes": ["By Löwdin's projections, Sb's p orbital along the axis of Vzz holds 1.39 electrons, and the two across it 1.14 each on average. These counts move charge from anions to cations, so they compare only between sites with like neighbours, and to about 0.03 electron. In our tests such counts followed large changes of a gradient, but not always those of about 10%.", "The remaining notes are on the crystal's structure and ground state.", "In r²SCAN+rVV10, a gap as narrow as this crystal's is often half the real one, or less."]}, "run_times": {"this_property": ["r²SCAN+rVV10 single point with electric field gradients (6 atoms, 243 k-points): 32 s on 4 vCPUs (Intel Xeon).", "r²SCAN+rVV10 single point (6 atoms, 243 k-points): 54 s on 4 vCPUs (Intel Xeon).", "Together these used 5.7 vCPU-minutes."]}}